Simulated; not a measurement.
{"formula": "Pd15ZnBi4", "space_group": "P4/mmm", "property": "electric field gradients and quadrupole couplings", "method": {"name": "r²SCAN", "program": "dft", "known_error": "In our tests on 74 crystals, 83 quadrupole couplings of various elements lay typically 10% from the measured ones, and within 25% four times in five, though small ones can be far off."}, "notes": ["Spin–orbit coupling is left out, which can move the gradients at and beside Bi. In our tests it moved some heavy elements' by next to nothing, and Bi's in Bi₂Se₃ by over half."], "caution": "Some of these results are doubtful; see the notes after them.", "structure": {"cell": {"a": 4.081, "c": 20.042}, "sites": [["Pd", "1a", 0, 0, 0], ["Pd", "2e", 0, 0.5, 0.5], ["Pd", "2g", 0, 0, 0.1968], ["Pd", "2g", 0, 0, 0.3986], ["Pd", "4i", 0, 0.5, 0.0904], ["Pd", "4i", 0, 0.5, 0.2958], ["Zn", "1c", 0.5, 0.5, 0], ["Bi", "2h", 0.5, 0.5, 0.187], ["Bi", "2h", 0.5, 0.5, 0.3962]], "relaxed_in": "r²SCAN", "starting_structure": "a calculated one from the Alexandria database"}, "values": {"sites": null}, "ground_state": {"method": "r²SCAN", "program": "dft", "energy_above_hull_meV_per_atom": 10, "magnetic_order": "none"}, "notes_on_the_results": {"notes": ["The gradients are for atoms at rest. Vzz is the tensor's principal value of largest size, in 10²¹ V/m², and η its asymmetry. C_Q is the size of eQVzz/h, for ²⁰⁹Bi, which has spin 9/2 and Q = −422 mb (arXiv:2503.19488). A site's number counts its element's sites in the structure's order. None is given as a value, since a gradient at Bi didn't settle.", "At Bi1, Vzz = +4.31 along c and η = 0, so ²⁰⁹Bi has C_Q = 44.0 MHz and its highest NQR line at 7.34 MHz. A coarser mesh of k-points changes it by 5%.", "The gradient at Bi2 didn't settle, since its Vzz of about +2.55 changes by 0.98 on a coarser mesh of k-points.", "By Löwdin's projections, Bi1's p orbital along the axis of Vzz holds 1.00 electrons, and the two across it 1.01 each on average. These counts move charge from anions to cations, so they compare only between sites with like neighbours, and to about 0.03 electron. In our tests an imbalance of under 0.2 electron followed the gradient poorly.", "Vzz at other sites: Pd1 −3.40, Pd2 −8.08, Pd3 −8.51, Pd4 −7.95, Pd5 −6.61, Pd6 −8.21, Zn +0.84.", "At another element's site that isn't called unsure, a coarser mesh of k-points may change the gradient by up to a quarter, or by 0.04 × 10²¹ V/m² where it is small."]}, "run_times": {"this_property": ["r²SCAN single point with electric field gradients, 2 runs (20 atoms, 800 eV cutoff): 38 s (288 k-points) and 56 s (576 k-points) on 16 vCPUs (AMD EPYC).", "r²SCAN single point (20 atoms, 676 k-points): 36 s on 16 vCPUs (AMD EPYC).", "Together these used 35 vCPU-minutes."]}}